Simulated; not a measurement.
{"formula": "Mn5Ir", "space_group": "Cmmm", "property": "magnetic moments under pressure", "method": {"name": "r²SCAN, from cells of slightly less and more volume with the shape and atoms relaxed, at 0 K", "program": "dft", "known_error": "In our tests of r²SCAN on three strongly magnetic metals, the net moment's fall with pressure was within 12% of the measured one in two of them, but three times too small in YFe₂, and in 29 crystals whose d ln m/d ln V was 1 or more, another meta-GGA found no magnetic order in half, and typically differed by a factor of two in the rest."}, "notes": ["r²SCAN can give V, Cr or Mn moments that are too large, or that the real metal lacks, and may then make it far too soft. In one test, on ten metals in which a third or more of the atoms were of those elements and had at least 1 μB, three bulk moduli were 24 to 43% below the measured ones, and the rest within 18%.", "The values leave out spin–orbit coupling.", "The remaining notes are on the crystal's structure and ground state.", "A non-collinear magnetic order, of which none was calculated, may be lower.", "r²SCAN can give a metal moments that are too large, or that the real one lacks, and can choose the wrong order.", "r²SCAN's large moments on Mn made several metals' volumes over 5% too large in our tests."], "caution": "The crystal's structure or ground state is in some doubt; see the notes after the results.", "values": {"log_moment_slope_with_log_volume": 0.79, "hydrostatic_bulk_modulus_GPa": 106}, "structure": {"cell": {"a": 3.823, "b": 11.395, "c": 3.871}, "sites": [["Mn", "2a", 0, 0, 0], ["Mn", "4i", 0, 0.3381, 0], ["Mn", "4j", 0, 0.1643, 0.5], ["Ir", "2c", 0.5, 0, 0.5]], "relaxed_in": "r²SCAN", "starting_structure": "a calculated one from the Alexandria database"}, "ground_state": {"method": "r²SCAN", "program": "dft", "energy_above_hull_meV_per_atom": 12, "magnetic_order": "ferrimagnetic", "kind_of_order_is_decided_in_this_method": false}, "notes_on_the_results": {"notes": ["With 2% less and more volume (steps of 0.02 in ln V), and the shape and atoms relaxed, in the same magnetic order, the pressure changes by +2.19 and −2.05 GPa, which is a bulk modulus of 106 GPa. Each 1% of volume changes a by 0.35%, b by 0.23% and c by 0.42%.", "The integral of the spin density's size, which is 3.26 μB per atom, changes by −1.62% when squeezed and by +1.52% when stretched, so d ln m/d ln V is 0.79. The net moment changes by −0.054 and +0.045 μB per formula unit.", "The remaining notes are on the crystal's structure and ground state.", "The magnetic order is undecided, since the lowest states are too close to rank with confidence."]}, "run_times": {"this_property": ["r²SCAN relaxation in a fixed cell, 6 runs (6 atoms, 972 k-points, spin-polarised): from 16 s (1 step) to 25 s (3 steps) on 16 vCPUs (AMD EPYC), summing to 1.9 min."]}}